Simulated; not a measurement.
{"formula": "SrThBr6", "space_group": "Pmma", "property": "point defect", "of": {"defect": "interstitial H"}, "method": {"name": "DD-RSH-CAM supercell at one k-point, with the atoms held where r²SCAN+rVV10 left them after a search in PBEsol, and corrected for its size", "program": "VASP 6.6.1, with our DFT code for the band gap and the permittivities, and pydefect 0.10.1 for the correction", "known_error": "Hydrogen's levels were 0.13 eV from measured ones on average in eight semiconductors, though in wide gaps it came out deep where a shallow state is also seen."}, "notes": ["Charges from +1 to −1 were calculated, in a supercell of 48 atoms whose images lie 10.2 Å apart. There, at one mean-value k-point, away from Γ, VASP relaxed eleven defect structures with PBEsol, and then, with r²SCAN+rVV10, the best at each charge that the defect held. A relaxation stops, often at its first step in the second functional, once it is predicted to gain under 4 meV more in the first or 8 meV in the second, and that gain is counted. One that runs out of steps may have up to 50 meV left. The size correction (after Kumagai and Oba) uses a static permittivity of 6.8 to 12.5 by axis.", "Only its likeliest places were calculated, so a lower one may have been missed. Only the nearest neighbours are listed, so longer bonds may be left out.", "The remaining notes are on the crystal's structure and ground state.", "The gap of a halide in r²SCAN+rVV10 is typically 25 to 35% too narrow, by our tests.", "With spin–orbit coupling a gap in r²SCAN+rVV10 is usually too narrow, so it needn't be nearer the real one than the gap without."], "caution": "Some of these results are doubtful; see the notes after them.", "structure": {"cell": {"a": 9.215, "b": 4.387, "c": 11.785}, "sites": [["Sr", "2e", 0.25, 0, 0.2379], ["Th", "2f", 0.25, 0.5, 0.7657], ["Br", "2e", 0.25, 0, 0.592], ["Br", "2f", 0.25, 0.5, 0.0487], ["Br", "4i", 0.0672, 0, 0.8638], ["Br", "4j", 0.0491, 0.5, 0.3483]], "relaxed_in": "r²SCAN+rVV10", "starting_structure": "a calculated one from the Materials Project"}, "values": {"host_band_gap_eV": 4.83, "stable_charges": [1, -1], "transition_levels": [{"charges": "+1/-1", "above_valence_band_eV": 2.92, "below_conduction_band_eV": 1.91}]}, "ground_state": {"method": "r²SCAN+rVV10", "program": "our DFT code", "energy_above_hull_meV_per_atom": 32, "magnetic_order": "none"}, "notes_on_the_results": {"notes": ["VASP then ran DD-RSH-CAM on four of the defect's structures and on the perfect cell, with the atoms held. Those are the states that were stable in r²SCAN or might become so, and the hybrid hasn't tested any other charge. The valence-band top is the perfect cell's highest level, moved by r²SCAN's step from its k-point to the true top, and the gap of 4.8 eV is DD-RSH-CAM's by our DFT code. These values leave out spin–orbit coupling, which narrows the ground state's gap by 0.17 eV. DD-RSH-CAM's share of exact exchange falls from 100% at short range to 24% at long range, which is the inverse of the crystal's electronic permittivity, and is half way between at 0.4 Å. Where a band edge is made of f levels, DD-RSH-CAM's gap can be far too wide. In our tests of CeO₂ and ThO₂, whose f shells are empty, it is 5.0 and 7.3 eV, where HSE06 gives 3.6 and 6.1.", "As the Fermi level rises through the gap, the defect's charge goes from +1 to −1. (+1/−1) lies 2.92 eV above the valence-band top and 1.91 eV below the conduction-band bottom. It takes more than one electron at once (negative U), and there the charge 0 lies 0.99 eV higher.", "Counting from the valence-band top, the study from r²SCAN+rVV10's energies, in HSE06's gap of 3.8 eV, has (+1/−1) at 2.23 eV. That puts (+1/−1) 1.58 eV below HSE06's conduction-band bottom.", "At a charge of +1, it has 1 Br at 1.46 Å. At a charge of −1, it has 1 Th at 2.02 Å.", "Much of the conduction-band bottom lies on Th, whose 5f levels r²SCAN+rVV10 misplaces, so the defect's levels are less sure than usual."]}, "run_times": {"this_property": ["Our DFT code, r²SCAN DFPT permittivity and Born charges with their ground state (16 atoms, 36 k-points, further k-points of its own for the field's response): 12 s on 16 vCPUs (AMD EPYC).", "Our DFT code, RPA@r²SCAN dielectric matrix at one q-point with its ground state (16 atoms, 2 k-points, 1,987 empty bands, 150 eV screening cutoff): 98 s on 16 vCPUs (Intel Xeon).", "Our DFT code, DD-RSH-CAM single point (16 atoms, 30 k-points): 1.9 min on 32 vCPUs (Intel Xeon).", "Our DFT code, DD-RSH-CAM's screened stand-in single point with band energies (16 atoms, 30 k-points, bands at 1 k-point): 2.9 min on 32 vCPUs (Intel Xeon).", "Our DFT code, r²SCAN single point, 2 runs (16 atoms): 13 s (24 k-points) and 20 s (84 k-points) on 4 vCPUs (AMD EPYC).", "Our DFT code, r²SCAN single point with band energies (16 atoms, 24 k-points, bands at 55 k-points): 13 s on 16 vCPUs (AMD EPYC).", "Our DFT code, r²SCAN single point with band energies (16 atoms, 24 k-points, bands at 14 k-points): 16 s on 4 vCPUs (AMD EPYC).", "Our DFT code, HSE06 single point with band energies (16 atoms, 30 k-points, bands at 1 k-point): 41 s on 32 vCPUs (AMD EPYC).", "Our DFT code, r²SCAN single point with band energies (16 atoms, 48 k-points, bands at 4 k-points): 24 s on 4 vCPUs (Intel Xeon).", "Our DFT code, r²SCAN DFPT Γ-point phonons, permittivity and Born charges with their ground state (16 atoms, 36 k-points, further k-points of its own for the field's response): 66 s on 16 vCPUs (Intel Xeon).", "pydefect, finite-size charge corrections, 20 runs: 2 to 4 s each on 4 vCPUs, summing to 46 s.", "Its runs, timed or not, include those on the perfect crystal, and the semilocal search for the defect's structures."]}}